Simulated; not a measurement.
{"formula": "Hf3TaFe8", "space_group": "R3m", "property": "relaxed structure and formation energy", "method": {"name": "r²SCAN", "program": "dft", "known_error": "On magnetic metals in our tests, it missed measured formation enthalpies by 0.08 eV per atom and volumes by 2% on average. Its competing phases and elements may have used any of our builds. Put on one zero, their energies agreed within 0.13 meV per atom in nine of ten, but about one magnetic run in fifty ended in another state."}, "notes": ["A learned potential took the relaxation's first steps, and DFT finished it. No distortion of lower symmetry was looked for, except any that an order of spins or orbitals brings, so the crystal may be unstable against one.", "The values with spin–orbit coupling rest on a further run, with no atom moved and the spins started along c. All the others leave it out.", "The hull is built from a list of measured and predicted phases of these elements, in the same method. Most of those were relaxed by a learned potential and then loosely by DFT, which in a few left the potential's cell as it was.", "In our tests the cohesive energies of 22 transition metals missed by 0.4 eV per atom on average, and a compound carries its elements' errors in proportion.", "The states at the Fermi level are averaged over about 0.1 eV.", "A label such as Hf1 counts that element's sites, in the structure's order.", "The formation energy is relative to hcp Hf, bcc Ta and ferromagnetic bcc Fe.", "r²SCAN puts the magnetic metals Cr, Fe and Co too low in energy beside many of their compounds, so one that has been made can seem unstable, most of all where that element is among its competing phases. In our tests, the formation energies of CoSb, Co₂P, Zr₂Co, HfCo₂, FeGe, FeSi and Cr₃Si lay about 0.1 to 0.2 eV per atom above measured ones, but those of Pt's alloys with Cr or Fe (CrPt₃, FePt, FePt₃ and Fe₃Pt) lay about as far below.", "The magnetic orders were compared without spin–orbit coupling, which is strong on Ta, and can change which is lowest.", "r²SCAN can give a metal moments that are too large, or that the real one lacks, and can choose the wrong order."], "values": {"formation_energy_eV_per_atom": -0.207, "energy_above_hull_meV_per_atom": 5, "cohesive_energy_eV_per_atom": 5.57, "band_gap_eV": 0.0, "states_at_fermi_level_per_eV_per_atom": 0.5, "unenhanced_sommerfeld_coefficient_mJ_per_K2_per_mol_of_atoms": 1.18, "density_g_per_cm3": 11.33, "volume_Å3_per_atom": 14.2, "magnetic_order": "ferrimagnetic", "kind_of_order_is_decided_in_this_method": true, "net_moment_μB_per_formula_unit": 14.77, "formation_energy_with_spin_orbit_eV_per_atom": -0.211, "band_gap_with_spin_orbit_eV": 0.0, "states_at_fermi_level_with_spin_orbit_per_eV_per_atom": 0.49, "dimensions_of_bonding": 3, "is_polar": true, "nearest_neighbours_Å": {"Fe–Fe": 2.45, "Hf–Fe": 2.86, "Ta–Fe": 2.88}, "neighbours": {"Hf1": "12 Fe (3 at 2.86, 3 at 2.89 and 6 at 2.90 Å), 3 Ta at 3.02 Å and 1 Hf at 3.04 Å", "Hf2": "12 Fe (9 at 2.90 and 3 at 2.92 Å) and 4 Hf (3 at 3.03 and 1 at 3.04 Å)", "Hf3": "12 Fe (6 at 2.89, 3 at 2.90 and 3 at 2.93 Å), 1 Ta at 3.01 Å and 3 Hf at 3.03 Å", "Ta": "12 Fe (3 at 2.88 and 9 at 2.89 Å) and 4 Hf (1 at 3.01 and 3 at 3.02 Å)", "Fe1": "6 Fe (3 at 2.45 and 3 at 2.46 Å), 3 Hf at 2.89 Å and 3 Ta at 2.89 Å [icosahedron]", "Fe2": "6 Fe at 2.48 Å and 6 Hf at 2.90 Å [icosahedron]", "Fe3": "6 Fe (1 at 2.46, 4 at 2.47 and 1 at 2.48 Å), 1 Ta at 2.88 Å and 5 Hf (4 at 2.90 and 1 at 2.93 Å) [icosahedron]", "Fe4": "6 Fe (1 at 2.45, 4 at 2.47 and 1 at 2.48 Å), 4 Hf (1 at 2.86, 2 at 2.89 and 1 at 2.92 Å) and 2 Ta at 2.89 Å [icosahedron]"}, "lowest_mixture_of_other_formulas": [{"formula": "HfFe2", "space_group": "Fd-3m", "share_of_atoms": 0.75, "formation_energy_eV_per_atom": -0.256, "structure_is_from": "the Materials Project"}, {"formula": "TaFe2", "space_group": "P6_3/mmc", "share_of_atoms": 0.25, "formation_energy_eV_per_atom": -0.083, "structure_is_from": "the Materials Project"}], "energy_above_that_mixture_meV_per_atom": 5}, "structure": {"cell": {"a": 4.939, "c": 24.2}, "sites": [["Hf", "3a", 0, 0, 0], ["Hf", "3a", 0, 0, 0.1256], ["Hf", "3a", 0, 0, 0.5016], ["Ta", "3a", 0, 0, 0.6259], ["Fe", "3a", 0, 0, 0.3131], ["Fe", "3a", 0, 0, 0.8133], ["Fe", "9b", 0.1669, 0.8331, 0.3958], ["Fe", "9b", 0.1666, 0.8334, 0.8973]], "relaxed_in": "r²SCAN", "before_relaxation": {"source": "a calculated one from the Alexandria database", "space_group": "R3m", "cell": {"a": 4.91, "c": 24.07}, "sites": [["Hf", "3a", 0, 0, 0], ["Hf", "3a", 0, 0, 0.1259], ["Hf", "3a", 0, 0, 0.5018], ["Ta", "3a", 0, 0, 0.626], ["Fe", "3a", 0, 0, 0.3132], ["Fe", "3a", 0, 0, 0.8134], ["Fe", "9b", 0.1671, 0.8329, 0.3959], ["Fe", "9b", 0.1666, 0.8334, 0.8976]]}}, "notes_on_the_results": {"notes": ["Learned potentials relaxed some other structures of this formula and put them higher, and DFT didn't calculate them, so one may still be lower. The nearest is in space group P3m1, and is estimated to lie about 20 meV per atom higher.", "The relaxed crystal is itself among the listed phases, one from Alexandria."]}, "run_times": {"relaxation_and_ground_state": ["The learned potential PET-OMat, first guess at the structure, which DFT may not use (12 atoms): 14 s on 4 vCPUs (AMD EPYC).", "r²SCAN single point, 2 runs (12 atoms, spin-polarised): 37 s (64 k-points) and 64 s (196 k-points, light settings) on 4 vCPUs (AMD EPYC).", "r²SCAN relaxation, 5 runs (spin-polarised): from 25 s (12 atoms, 256 k-points, 5 steps) to 63 s (24 atoms, 128 k-points, 5 steps) on 16 vCPUs (AMD EPYC), summing to 3.6 min.", "r²SCAN single point, 10 runs (12 atoms, light settings): from 13 s (196 k-points) to 34 s (196 k-points, spin-polarised) on 4 vCPUs (AMD EPYC), summing to 4.2 min.", "r²SCAN single point, 17 runs (spin-polarised): from 22 s to 3.1 min (both of those: 24 atoms, 98 k-points, light settings) on 16 vCPUs (AMD EPYC), summing to 13 min.", "r²SCAN single point with band energies (12 atoms, 500 k-points, bands at 150 k-points, spin-polarised): 54 s on 16 vCPUs (AMD EPYC).", "r²SCAN single point with density of states (12 atoms, 108 k-points, 864-point k-mesh for the density of states, spin-polarised): 24 s on 16 vCPUs (AMD EPYC).", "r²SCAN+SOC single point with density of states (12 atoms, 108 k-points, 864-point k-mesh for the density of states): 71 s on 16 vCPUs (AMD EPYC).", "Together these used 5.5 vCPU-hours."]}}